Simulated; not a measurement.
{"formula": "La3MnGaSe7", "space_group": "P6_3", "property": "orbital make-up of the electronic states", "method": {"name": "r²SCAN+rVV10, with Löwdin's projections of the states", "program": "our DFT code", "known_error": "In our tests on 61 crystals, our DFT code and VASP agreed within 0.05 eV on a centre and 1 point on a share nine times in ten, but another choice of orbitals often changes a share by 10 to 60% of itself, and typically moves a centre by 0.1 eV, or by 0.3 for an early metal's d and 0.7 for a metal's p."}, "notes": ["Our DFT code projects the states on free atoms' orbitals, made orthogonal by Löwdin's method, and our own script averages over energy, so counts and shares are approximate.", "A shell's centre is the mean energy of the middle 80% of its filled states, over all its element's atoms, and its marks are the means around their 10% and 90% points. Its count includes its share of the bonds, so a formally empty shell has one too.", "Energies are from the valence-band top, and states are counted down to −12 eV, or −17 for La 5d, Ga 4s, Ga 4p and Se 4p. A shell may have gaps between its marks, so its centre is a mean and needn't be a level. Weight in a distant band can pull a mark far out, and the centre too.", "The shares of the highest filled and the lowest empty state are means over any states that are degenerate with them. Those within 0.3 eV can differ, since a flatter band nearby can outweigh that state.", "The rest of the states lies in shells that aren't named, such as most elements' outer s, or in no orbital, as between the atoms. Most metals' empty p shells aren't projected on, so their neighbours' counts and shares take in part of that weight.", "The d shell of La is wide enough to take in part of the neighbours' states, so its weight in the filled states can be too high.", "The f shell of La is empty in the free atom, so its count is mixed in from other states, and its weight in the filled states depends much on the projection.", "r²SCAN puts the empty f levels of La too low, so their share of the lowest empty states can be too high.", "These states are calculated without spin–orbit coupling, which would split Se 4p.", "The remaining notes are on the crystal's structure and ground state.", "Without a U, the gap in r²SCAN+rVV10 of a compound with moments on an open d shell can be several times too narrow.", "r²SCAN+rVV10 can choose the wrong magnetic order, or give one to a crystal that really has none."], "values": {"filled_shells": {"La 5d": {"electrons_per_atom": 1.8, "centre_eV": null, "lower_mark_eV": null, "upper_mark_eV": -1.1}, "La 4f": {"electrons_per_atom": 0.2, "centre_eV": -1.51, "lower_mark_eV": -3.2, "upper_mark_eV": -0.4}, "Mn 3d": {"electrons_per_atom": 5.3, "centre_eV": -2.8, "lower_mark_eV": -3.9, "upper_mark_eV": -0.8}, "Ga 4s": {"electrons_per_atom": 1.0, "centre_eV": -7.33, "lower_mark_eV": -12.9, "upper_mark_eV": -4.6}, "Ga 4p": {"electrons_per_atom": 1.8, "centre_eV": null, "lower_mark_eV": null, "upper_mark_eV": -1.8}, "Se 4p": {"electrons_per_atom": 4.7, "centre_eV": -2.26, "lower_mark_eV": -4.3, "upper_mark_eV": -0.7}}, "shares_within_0.3_eV_of_the_valence_band_top_percent": {"Se 4p": 67, "Mn 3d": 21, "La 5d": 6, "La 4f": 3, "the rest": 3}, "shares_within_0.3_eV_of_the_conduction_band_bottom_percent": {"Mn 3d": 35, "La 5d": 32, "La 4f": 17, "Se 4p": 6, "Ga 4s": 2, "Ga 4p": 1, "the rest": 7}, "shares_of_the_highest_filled_state_percent": {"Se 4p": 69, "Mn 3d": 20, "La 5d": 5, "La 4f": 4, "the rest": 2}, "shares_of_the_lowest_empty_state_percent": {"Mn 3d": 36, "La 5d": 34, "La 4f": 12, "Se 4p": 7, "Ga 4s": 4, "the rest": 7}}, "structure": {"cell": {"a": 10.582, "c": 6.333}, "sites": [["La", "6c", 0.1472, 0.3749, 0], ["Mn", "2a", 0, 0, 0.2834], ["Ga", "2b", "1/3", "2/3", 0.4138], ["Se", "2b", "1/3", "2/3", 0.7867], ["Se", "6c", 0.0923, 0.5734, 0.2699], ["Se", "6c", 0.0955, 0.2395, 0.5421]], "relaxed_in": "r²SCAN+rVV10", "starting_structure": "a measured one from the Crystallography Open Database"}, "ground_state": {"method": "r²SCAN+rVV10", "program": "our DFT code", "energy_above_hull_meV_per_atom": 0, "magnetic_order": "antiferromagnetic"}, "notes_on_the_results": {"notes": ["Part of La 5d lies far down, among the s bands, which pull its lower mark down to −11.5 eV, and can pull its centre too, which comes out at −3.36 eV, so neither is given as a value.", "Part of Ga 4p lies far down, among the s bands, which pull its lower mark down to −12.8 eV, and can pull its centre too, which comes out at −5.79 eV, so neither is given as a value."]}, "run_times": {"this_property": ["Our DFT code, r²SCAN+rVV10 single point with density of states (24 atoms, 36 k-points, 324-point k-mesh for the density of states, spin-polarised): 5.0 min on 16 vCPUs (AMD EPYC)."]}}